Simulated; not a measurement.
{"formula": "BaMg2As2", "space_group": "Fddd", "property": "band gap", "method": {"name": "HSE06, without phonons or spin–orbit coupling, but for the values that name the coupling", "program": "dft", "known_error": "In our tests on 150 semiconductors to which it gave 1 to 4 eV, HSE06 missed the measured gap by 0.3 eV on average, and was up to about 1 eV too narrow in ionic ones."}, "notes": ["HSE06's band edges were sought on its k-mesh, at points where the ground state's bands lie at or near their edges, and where its own levels pointed to a narrower gap. So a place that symmetry doesn't fix is usually taken from those bands, and is only rough.", "Coordinates of k are in the reciprocal axes of the conventional cell."], "values": {"band_gap_eV": 1.42, "gap_type": "indirect, but nearly direct", "valence_top_at": "near k = (0, 0.44, 0)", "conduction_bottom_at": "Γ", "least_direct_gap_eV": 1.44, "least_direct_gap_at": "Γ", "band_gap_with_spin_orbit_eV": 1.39}, "structure": {"origin_choice": 2, "cell": {"a": 8.68, "b": 11.026, "c": 11.346}, "sites": [["Ba", "8a", 0.125, 0.125, 0.125], ["Mg", "16g", 0.125, 0.125, 0.4932], ["As", "16f", 0.125, 0.4224, 0.125]], "relaxed_in": "r²SCAN+rVV10", "starting_structure": "a calculated one from the Alexandria database"}, "ground_state": {"method": "r²SCAN+rVV10", "program": "dft", "energy_above_hull_meV_per_atom": 68, "band_gap_eV": 1.16, "magnetic_order": "none"}, "notes_on_the_results": {"notes": ["At their nearest, the two edges' k-points lie 0.25 Å⁻¹ apart.", "The gap with spin–orbit coupling is HSE06's, less the 0.03 eV that the coupling takes from the gap in r²SCAN on this structure.", "The remaining notes are on the crystal's structure and ground state.", "The crystal lies 68 meV per atom above another structure of this formula, one from the Materials Project in space group P-3m1."]}, "run_times": {"this_property": ["HSE06 single point with band energies (10 atoms, 4×4×4 k-mesh, bands at 1 k-point): 23 s on 16 vCPUs (Intel Xeon).", "r²SCAN single point, 2 runs (10 atoms): 5 s (32 k-points) and 17 s (192 k-points) on 4 vCPUs (Intel Xeon).", "r²SCAN single point with band energies, 2 runs (10 atoms, 32 k-points): 11 s (bands at 12 k-points) and 25 s (bands at 52 k-points) on 4 vCPUs (Intel Xeon).", "r²SCAN+SOC single point with band energies (10 atoms, 32 k-points, with a search for the band edges over many further k-points): 15 s on 16 vCPUs (Intel Xeon).", "Together these used 14 vCPU-minutes.", "Of these, the runs added for a study of the band edges with spin–orbit coupling (methods run: r²SCAN, r²SCAN+SOC) used 7.9 vCPU-minutes.", "A calculation may also rest on runs that weren't added for it."]}}